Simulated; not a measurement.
{"formula": "Ag", "space_group": "P6_3/mmc", "property": "surface energy and work function", "of": {"face": "(0 0 0 1)", "terminations": ["Ag, with Ag at 2.38 Å beneath it as cut", "Ag, with Ag at 2.38 Å beneath it as cut"]}, "method": {"name": "r²SCAN on a slab", "program": "dft", "known_error": "In our r²SCAN tests, work functions were 0.2 eV too low on average and up to 0.7 (37 faces of 16 crystals), and five elements' mean surface energies within 21% of measurement; compounds' are untested."}, "notes": ["The surface stress is rough: in our test on one face of a metal, it went from 0.8 to 1.9 N/m with the mesh and the thickness.", "The cut breaks 41.2 Ag–Ag (2.91 Å) bonds per nm², for the two new faces together.", "The slab's two sides end in the same planes, but their atoms may lie differently, so its energy and stress are their means, and any pair of numbers has one for each.", "The slab is bare and stoichiometric. A learned potential (PET-OMat) chose its cut and starting positions, from which r²SCAN relaxed it, with its middle held. A reconstruction may have been missed, and no other thickness was tried."], "values": {"mean_surface_energy_J_per_m2": 0.91, "work_function_eV": [4.36, 4.36], "mean_tensile_surface_stress_averaged_over_directions_N_per_m": 1.1, "outer_atoms_move_out_from_slab_middle_A": [{"Ag": -0.01}, {"Ag": -0.01}]}, "measured": ["Measured on Ag (Fm-3m): mean surface energy 1.1 J/m² (solid-vapour, at the melting point).", "Measured on Ag (Fm-3m): mean surface energy 1.14 J/m².", "Measured on Ag (Fm-3m): mean surface energy 1.1 J/m² (at the melting point).", "Measured on Ag (Fm-3m): work function 4.74 eV.", "Measured on Ag (Fm-3m): work function 4.7 eV (clean surface)."], "structure": {"cell": {"a": 2.9, "c": 9.504}, "sites": [["Ag", "2a", 0, 0, 0], ["Ag", "2c", "1/3", "2/3", 0.25]], "relaxed_in": "r²SCAN", "starting_structure": "a calculated one from the Materials Project", "slab": {"atoms": 8, "thickness_A": 19.0, "surface_cell": {"a": 2.9, "b": 2.9, "gamma": 120.0}}}, "ground_state": {"method": "r²SCAN", "program": "dft", "energy_above_hull_meV_per_atom": 0, "magnetic_order": "none"}, "run_times": {"this_property": ["The learned potential PET-OMat, first guess at the structure, which DFT may not use (4 atoms): 12 s on 4 vCPUs (AMD EPYC).", "The learned potential PET-OMat, screening and relaxations of candidate slabs, 3 runs (at most 112 atoms): from 28 s (1 face) to 2.3 min (14 faces) on 16 vCPUs (AMD EPYC), summing to 3.5 min.", "r²SCAN relaxation in a fixed cell (8 atoms, 169 k-points, cell with vacuum, 4 steps): 19 s on 4 vCPUs (AMD EPYC).", "r²SCAN relaxation in a fixed cell, 3 runs (cell with vacuum): from 30 s (24 atoms, 52 k-points, 4 steps) to 88 s (48 atoms, 26 k-points, 3 steps) on 16 vCPUs (AMD EPYC), summing to 3.1 min.", "r²SCAN single point, 5 runs: from 11 s (4 atoms, 2,527 k-points) to 1.9 min (8 atoms, 1,539 k-points) on 4 vCPUs (AMD EPYC), summing to 4.1 min.", "r²SCAN single point, 3 runs (cell with vacuum): from 39 s to 1.8 min (both of those: 24 atoms, 114 k-points) on 16 vCPUs (AMD EPYC), summing to 3.6 min.", "Together these used 3.0 vCPU-hours.", "These runs were for 4 cuts of its faces together."]}}